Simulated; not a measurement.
{"material": "amorphous As₃₇Te₃₅Se₂₈", "family": "selector and phase-change alloys", "design": {"base": "As", "second": "Te", "second_percent": 35, "third": "Se", "third_percent": 28, "fourth": null, "fourth_percent": 0}, "nominal_atomic_percent": {"As": 37.0, "Se": 28.0, "Te": 35.0}, "method": "One cell of this glass, which learned potentials quenched from the melt and DFT then relaxed. One cell's values scatter about the glass's. The melts were cooled under a load, which was chosen to bring six trial glasses near their measured densities. So fast a quench leaves more disorder than a real glass has, and the composition may really crystallise or unmix. VASP then calculated the cells in r²SCAN+rVV10 at one k-point, without spin. A cell counts as relaxed if no force is over 0.15 eV/Å. A learned potential proposes how the ions follow a strain or a field, and directions in which it slides are pinned. That can leave one cell's modulus a fifth too high. The moduli are Voigt's averages, an upper bound. Neighbours are counted within 0.4 Å of the sum of their covalent radii but not across four-membered rings, and their means are over the atoms. The mean bond length averages each kind of bond's median. The formation energy is from the elements' crystals and molecules, whose runs had their own cutoff and k-meshes, with no correction. The electrons' responses are plain r²SCAN's. The spectrum is of independent electrons on a finer mesh, with the empty bands raised by HSE06's shift. Tauc's line is fitted where α is 100,000 to 400,000 per cm. The index is at 1550 nm, from that spectrum alone. The index leaves out the defects' absorption, below the Tauc gap or under 0.25 eV in r²SCAN. A nearly gapless cell's index can be a fifth from the others'.", "check_against_measurements": {"summary": "Against measurements on chalcogenide films and glasses, this method's mean error, and its root-mean-square error in a change, were: density 3% low and 4% (32 cases, and 1 with no value); Young's modulus 14% low and 20% (32 cases); index 7% high and 11% (18 cases); dielectric constant κ 4% high and 24% (8 cases, and 2 with no value); Tauc gap 22% low and 29% (27 cases). Over amorphous materials of all sorts, they were 1% high and 2% for 50 bond lengths, and 1% high and 13% for 53 coordination numbers. Between like materials the Tauc gap did no better than predicting no change. There were too few cases to judge dielectric constant κ. No formation energy or thermal conductivity was compared.", "properties": {"density": {"bar": "met", "least_change_taken_as_resolved": "10%"}, "Young's modulus": {"bar": "missed, with an error in a change of 20%, against a bar of 13% and 44% for predicting no change", "least_change_taken_as_resolved": "22%"}, "refractive index": {"bar": "missed, with an error in a change of 11%, against a bar of 3.5% and 22% for predicting no change", "least_change_taken_as_resolved": "13%"}, "mean bond length": {"bar": "missed, with an error in a change of 2.7% among films, against a bar of 2% and 22% for predicting no change", "least_change_taken_as_resolved": "4%"}, "mean coordination number": {"bar": "missed, with an error in a change of 13% (15% among films), against a bar of 10% and 69% for predicting no change", "least_change_taken_as_resolved": "17%"}}, "failed": {"Tauc gap, between like materials": "an error in a change of 29%, against a bar of 9% and 24% for predicting no change"}}, "atoms_in_the_cell": {"As": 38, "Se": 29, "Te": 36}, "density_g_per_cm3": 5.066, "youngs_modulus_gpa": 22.048, "mean_coordination": 2.427, "mean_bond_length_angstrom": 2.566, "formation_energy_ev_per_atom": 0.038, "static_dielectric_constant": 20.621, "refractive_index": 3.771, "tauc_gap_ev": 0.828, "bulk_modulus_gpa": 16.556, "shear_modulus_gpa": 8.626, "electronic_dielectric_constant": 12.884, "hse06_gap_between_levels_at_gamma_ev": 1.043, "failures": [], "structure_from_the_learned_potential": {"cubic_cell_side_angstrom": 14.658, "positions_angstrom": {"As": [[3.685, 2.107, 2.603], [13.379, 14.085, 7.188], [12.29, 10.962, 5.581], [2.558, 7.797, 3.469], [6.467, 4.739, 1.748], [0.155, 5.677, 0.381], [13.976, 3.242, 7.182], [10.406, 5.619, 2.375], [5.316, 3.117, 7.924], [8.062, 6.45, 5.082], [9.699, 9.264, 3.777], [3.858, 5.536, 13.6], [13.746, 4.276, 3.719], [0.72, 12.988, 12.031], [3.957, 8.763, 5.265], [11.884, 12.578, 11.907], [3.586, 11.632, 9.899], [6.766, 10.349, 10.521], [8.182, 0.189, 8.306], [14.029, 14.088, 4.773], [8.164, 0.955, 11.745], [0.869, 8.846, 6.721], [7.401, 7.436, 9.177], [7.429, 0.202, 4.735], [6.029, 10.347, 8.086], [5.351, 2.821, 4.318], [4.307, 14.381, 2.718], [11.164, 1.454, 4.05], [6.476, 12.817, 10.723], [13.373, 9.148, 14.011], [3.626, 11.87, 5.357], [9.716, 8.32, 9.23], [10.475, 4.35, 11.616], [11.352, 5.388, 13.707], [2.71, 5.584, 7.144], [3.086, 1.057, 13.21], [2.234, 7.062, 0.085], [10.193, 7.61, 5.556]], "Se": [[12.998, 10.592, 11.434], [3.803, 2.533, 6.134], [0.681, 7.286, 4.88], [9.038, 4.486, 4.089], [9.177, 10.338, 10.391], [8.749, 13.347, 11.206], [0.975, 2.356, 8.652], [9.028, 1.951, 9.717], [11.838, 13.826, 3.794], [5.768, 6.427, 0.274], [10.066, 13.556, 7.504], [4.658, 6.967, 6.674], [13.499, 14.199, 11.125], [4.969, 5.117, 3.6], [0.311, 2.676, 5.051], [14.497, 11.711, 4.992], [9.39, 4.714, 0.41], [11.979, 9.919, 3.39], [2.964, 14.081, 4.683], [1.086, 4.761, 2.52], [3.924, 9.472, 8.88], [13.569, 7.533, 1.316], [9.303, 9.284, 7.028], [8.184, 1.741, 6.408], [4.829, 1.303, 9.485], [4.01, 4.837, 9.025], [12.294, 1.534, 7.458], [9.104, 7.645, 2.083], [2.369, 14.522, 11.195]], "Te": [[10.63, 7.651, 12.611], [10.199, 1.137, 13.477], [4.695, 2.652, 11.703], [1.213, 14.58, 7.863], [12.472, 2.625, 2.016], [5.335, 13.214, 13.106], [2.159, 10.273, 2.681], [12.101, 2.323, 11.929], [4.89, 12.778, 7.671], [5.363, 2.539, 0.635], [4.488, 7.301, 11.748], [0.424, 0.59, 1.401], [1.126, 7.081, 8.668], [1.514, 4.445, 11.518], [7.928, 5.319, 7.55], [1.551, 8.388, 12.562], [6.095, 8.987, 3.756], [7.106, 9.848, 13.996], [12.985, 9.047, 7.265], [2.525, 13.482, 0.965], [7.199, 14.058, 0.23], [0.955, 2.543, 13.797], [8.408, 12.563, 5.762], [3.066, 10.707, 13.135], [10.593, 4.508, 7.557], [8.222, 11.524, 1.135], [12.016, 12.822, 14.621], [12.084, 5.447, 9.822], [0.979, 11.263, 10.025], [5.849, 11.751, 3.811], [10.84, 9.858, 14.312], [8.922, 1.048, 2.699], [14.235, 11.355, 0.637], [14.033, 6.088, 12.011], [4.454, 9.99, 0.748], [7.163, 6.327, 11.509]]}}, "structure_relaxed_by_dft": {"cubic_cell_side_angstrom": 14.72, "positions_angstrom": {"As": [[3.246, 1.932, 3.05], [13.45, 14.132, 7.0], [12.46, 11.052, 5.512], [2.753, 7.637, 3.609], [6.14, 4.149, 1.673], [0.095, 5.48, 0.502], [13.996, 3.253, 7.394], [10.658, 5.712, 2.256], [5.38, 3.285, 8.046], [8.225, 6.576, 4.768], [9.897, 9.402, 3.703], [3.951, 5.65, 13.621], [13.692, 4.287, 3.945], [0.751, 13.31, 11.805], [4.085, 8.666, 5.431], [12.001, 12.718, 11.754], [3.59, 11.744, 9.973], [6.945, 10.426, 10.388], [8.635, 14.695, 8.567], [14.036, 14.18, 4.559], [8.558, 0.89, 11.808], [1.008, 8.923, 6.774], [7.512, 7.571, 8.961], [7.361, 0.128, 5.114], [6.058, 10.481, 8.066], [5.262, 2.62, 4.475], [4.309, 14.44, 2.708], [11.081, 1.328, 4.157], [6.502, 12.849, 10.9], [13.458, 8.894, 14.112], [3.704, 11.874, 5.594], [9.848, 8.428, 9.339], [10.284, 4.409, 11.729], [10.732, 6.129, 13.454], [2.688, 5.574, 7.311], [3.139, 0.859, 12.929], [2.151, 6.931, 0.179], [10.383, 7.649, 5.386]], "Se": [[13.058, 10.664, 11.305], [3.804, 2.529, 6.384], [0.807, 7.286, 4.966], [9.246, 4.561, 3.896], [9.269, 10.727, 9.851], [8.758, 13.203, 11.672], [0.84, 2.183, 8.869], [10.047, 1.383, 9.937], [11.799, 13.814, 3.625], [5.932, 6.087, 0.256], [10.324, 13.481, 7.381], [4.747, 6.837, 6.856], [13.538, 14.363, 10.877], [5.218, 4.947, 3.773], [0.304, 2.756, 5.251], [14.665, 11.855, 4.913], [9.383, 4.94, 0.358], [12.192, 10.056, 3.315], [2.966, 13.982, 4.692], [0.967, 4.643, 2.659], [3.992, 9.566, 8.959], [13.863, 7.561, 1.418], [9.563, 9.26, 6.98], [8.186, 1.623, 6.786], [5.56, 1.461, 9.727], [3.829, 4.692, 9.268], [12.335, 1.503, 7.405], [9.381, 7.79, 1.986], [2.489, 14.644, 10.764]], "Te": [[9.152, 7.969, 12.446], [10.242, 1.135, 13.84], [4.933, 2.573, 11.937], [1.228, 0.006, 7.517], [12.351, 2.69, 2.235], [5.265, 12.929, 13.279], [2.352, 10.11, 2.723], [12.135, 2.77, 12.64], [4.933, 12.923, 7.82], [3.861, 3.086, 0.776], [4.861, 7.594, 12.02], [0.614, 0.656, 1.175], [1.211, 7.189, 8.808], [1.27, 4.503, 11.086], [8.018, 5.477, 7.271], [1.111, 8.126, 12.779], [6.244, 9.035, 3.954], [7.98, 10.457, 0.145], [13.166, 9.116, 7.192], [2.559, 13.458, 0.97], [6.88, 14.646, 14.637], [0.995, 2.387, 13.45], [8.451, 12.528, 5.875], [3.091, 10.275, 13.213], [10.668, 4.704, 7.493], [8.347, 12.765, 1.548], [12.261, 12.938, 14.454], [11.853, 5.549, 9.928], [0.975, 11.271, 10.106], [5.819, 11.83, 3.962], [10.493, 10.184, 13.587], [8.701, 1.083, 3.015], [14.316, 11.196, 0.325], [13.865, 5.826, 12.227], [4.384, 9.637, 0.893], [6.963, 5.901, 10.934]]}}, "run_times": ["melt and quench on a learned NEP in LAMMPS, and an anneal on PET-MAD-S 1.6, 6 runs (97 to 103 atoms): 909 to 1,019 s each on 4 vCPUs (AMD EPYC).", "r²SCAN+rVV10 relaxation in VASP, 6 runs (97 to 103 atoms): 550 to 4,424 s each on 16 vCPUs (AMD EPYC, Intel Xeon).", "r²SCAN response to a field in VASP, 4 runs (97 to 103 atoms): 1,950 to 2,925 s each on 16 vCPUs (AMD EPYC, Intel Xeon).", "r²SCAN+rVV10 force constants in VASP, 4 runs (97 to 103 atoms): 756 to 966 s each on 16 vCPUs (AMD EPYC).", "r²SCAN+rVV10 elastic constants in VASP, 6 runs (97 to 103 atoms): 542 to 1,889 s each on 16 vCPUs (AMD EPYC, Intel Xeon).", "HSE06 levels in VASP, 4 runs (97 to 103 atoms): 151 to 319 s each on 16 vCPUs (AMD EPYC, Intel Xeon).", "r²SCAN optical spectrum in VASP, 4 runs (97 to 103 atoms): 415 to 866 s each on 16 vCPUs (AMD EPYC, Intel Xeon)."]}